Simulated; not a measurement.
{"formula": "CsLuTe2", "space_group": "P6_3/mmc", "property": "effective masses", "method": {"name": "r²SCAN+rVV10 without spin–orbit coupling or phonons, as the bare bands' conductivity masses, averaged over each edge's carriers at 300 K", "program": "The DFT code and BoltzTraP2 26.3.1", "known_error": "In our tests against HSE06 with spin–orbit coupling, r²SCAN's mean masses were 8% off for the electrons of 12 semiconductors and 13% off for the holes of nine, which were mostly too light."}, "notes": ["A carrier's mass is the harmonic mean over directions.", "The distance to the next band is the least at one k-point, among the states within 0.1 eV of the edge.", "Spin–orbit coupling on its heavy atoms can change the masses markedly.", "Spin–orbit coupling splits a degenerate valence top, and can make the holes' density-of-states mass lighter.", "Values are capped at 50 mₑ. A heavier mass is only rough, and the interpolation's noise can make it far too light.", "The remaining notes are on the crystal's structure and ground state.", "The gap in r²SCAN+rVV10 is typically 20 to 30% too narrow, by our tests.", "With spin–orbit coupling a gap in r²SCAN+rVV10 is usually too narrow, so it needn't be nearer the real one than the gap without."], "values": {"electron_mass_mₑ": 0.44, "electron_masses_by_direction_mₑ": {"in the ab plane": 0.4, "along c": 0.56}, "electron_density_of_states_mass_mₑ": 1.1, "effective_density_of_conduction_states_at_300_K_per_cm3": 2.9e+19, "conduction_bottom_at": "M", "distance_to_the_next_conduction_band_eV": 0.21, "hole_mass_mₑ": 0.61, "hole_masses_by_direction_mₑ": {"in the ab plane": 0.41, "along c": "over 50"}, "hole_density_of_states_mass_mₑ": 2.3, "effective_density_of_valence_states_at_300_K_per_cm3": 8.7e+19, "valence_top_at": "Γ", "distance_to_the_next_valence_band_eV": 0.0}, "structure": {"cell": {"a": 4.42, "c": 17.657}, "sites": [["Cs", "2c", "1/3", "2/3", 0.25], ["Lu", "2a", 0, 0, 0], ["Te", "4f", "1/3", "2/3", 0.5942]], "relaxed_in": "r²SCAN+rVV10", "starting_structure": "a calculated one from the Alexandria database"}, "ground_state": {"method": "r²SCAN+rVV10", "program": "dft", "energy_above_hull_meV_per_atom": 0, "magnetic_order": "none"}, "notes_on_the_results": {"notes": ["Holes, whose edge lies at Γ: 0.41 mₑ in the ab plane and over 150 along c, with a harmonic mean of 0.61. Their density-of-states mass, with all bands and valleys, is 2.28 mₑ. Two bands meet at the edge, to within 5 meV."]}, "run_times": {"this_property": ["r²SCAN+rVV10 single point with band energies (8 atoms, 50 k-points, bands at 28 k-points): 19 s on 4 vCPUs (Intel Xeon).", "r²SCAN+rVV10 single point with band energies, 5 runs (8 atoms, 50 k-points): from 9 s (bands at 68 k-points) to 26 s (bands at 320 k-points) on 16 vCPUs (Intel Xeon), summing to 90 s.", "BoltzTraP2, band interpolation and Boltzmann transport (8 atoms, 7 bands, 331 irreducible k-points): 21 s on 4 vCPUs (AMD EPYC).", "Together these used 27 vCPU-minutes."]}}